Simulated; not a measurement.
{"formula": "AlN", "space_group": "F-43m", "property": "point defect", "of": {"defect": "interstitial Al"}, "method": {"name": "r²SCAN supercell at one k-point, searched from several starting structures in PBEsol, corrected for its size, and set against HSE06's band edges", "program": "VASP 6.6.1, with our DFT code for the band edges and the permittivity, and pydefect 0.10.1 for the correction", "known_error": "This sort of defect wasn't checked systematically, but donors' levels deeper than 0.1 eV were 0.4 eV from measured ones on average, and anion vacancies' 0.6 eV; formation energies were 0.5 eV off for Schottky and Frenkel pairs, nearly all in halides, and a like calculation of neutral oxygen vacancies was 0.8 eV off."}, "notes": ["Charges from +3 to +1 were calculated, in a supercell of 72 atoms whose images lie 9.8 Å apart. There, at one mean-value k-point, away from Γ, VASP relaxed nine defect structures with PBEsol, and then, with r²SCAN, the best at each charge that the defect held. A relaxation stops, often at its first step in the second functional, once it is predicted to gain under 4 meV more in the first or 8 meV in the second, and that gain is counted. One that runs out of steps may have up to 50 meV left. The size correction (after Kumagai and Oba) uses a static permittivity of 8.0.", "Aligned by the mean electrostatic potential, HSE06's valence-band top lies 0.68 eV below r²SCAN's, and its conduction-band bottom 0.06 eV below r²SCAN's, whose gap is 3.93 eV with the supercell's settings. Unless it is said below, a deep level stays put while those edges move, so its depth changes by that edge's shift.", "The remaining notes are on the crystal's structure and ground state.", "The gap in r²SCAN is typically 20 to 30% too narrow, by our tests."], "caution": "Some of these results are doubtful; see the notes after them.", "structure": {"cell": {"a": 4.37}, "sites": [["Al", "4a", 0, 0, 0], ["N", "4c", 0.25, 0.25, 0.25]], "relaxed_in": "r²SCAN", "starting_structure": "a calculated one from the Materials Cloud three-dimensional crystals database, as copied in the data set Massive Atomic Diversity"}, "values": {"host_band_gap_eV": 4.55, "stable_charges": [3, 2, 1, 0], "further_charges_may_be_stable": true, "transition_levels": [{"charges": "+3/+2", "above_valence_band_eV": 3.66, "below_conduction_band_eV": 0.89}, {"charges": "+2/+1", "above_valence_band_eV": 4.19, "below_conduction_band_eV": 0.37}, {"charges": "+1/0", "above_valence_band_eV": 4.47, "below_conduction_band_eV": 0.08, "kind": "shallow donor"}], "formation_energy_with_fermi_level_at_valence_band_top_eV": {"+3": -3.19, "+2": 0.47, "+1": 4.66, "0": 9.13}, "formation_energy_with_fermi_level_in_mid_gap_eV": 3.64, "growth_for_these_energies": {"favours_the_defect": "most", "chemical_potentials_from_elements_at_0_K_eV": {"Al": 0.0}, "in_equilibrium_with": ["elemental Al"]}, "opposite_growth": {"chemical_potentials_from_elements_at_0_K_eV": {"Al": -2.18}, "in_equilibrium_with": ["N₂ gas at 1000 K and 1 bar"], "adds_to_formation_energy_eV": 2.18}, "unpaired_electrons": {"+3": 0, "+2": 1, "+1": 0}, "capture_of_a_carrier": {"charge_before": 2, "captures": "hole", "zero_phonon_line_eV": 3.66, "relaxation_energy_eV": 0.32, "mean_phonon_energy_meV": 77, "huang_rhys_factor": 4.2, "classical_barrier_to_nonradiative_capture_eV": 8.69, "emission_peak_if_radiative_eV": 3.34, "emission_width_at_300_K_eV": 0.39}}, "ground_state": {"method": "r²SCAN", "program": "our DFT code", "energy_above_hull_meV_per_atom": 24, "magnetic_order": "none"}, "notes_on_the_results": {"notes": ["The level (+1/0) is shallow: no supercell had that charge, and a hydrogen-like model with a calculated band mass of 0.37 free-electron masses binds it by roughly 0.079 eV.", "At a charge of +3, it has 4 N at 1.82 Å. At a charge of +2, with one unpaired electron, it has 4 N at 1.82 Å. At a charge of +1, it has 4 N at 1.82 Å.", "At a charge of +2 the defect can capture a hole from the valence-band top, which frees 3.66 eV. The atoms then move, by 0.6 amu^½ Å in mass-weighted distance, and give 0.32 eV to phonons, so the emission peaks at 3.34 eV. Of that relaxation, 0.17 eV is the correction for the cell's size, mostly for the ions' polarisation beyond it. The motion and its forces are only those within the cell. By the forces that set off that motion, the phonons' mean energy is 77 meV, and so the Huang–Rhys factor is 4.2. That makes the band 0.37 eV wide at half its height in the cold, and 0.39 eV at 300 K. The two states' parabolas cross 8.7 eV up, which is the classical barrier to capture without light. Any error in HSE06's gap passes into these energies. Stiff modes rule the phonons' mean energy, so the Huang–Rhys factor is a lower bound. In our tests in GaN, this method's emission peaks were 0.15 to 0.9 eV too low.", "No run was made at a charge of 0, so a deeper state there isn't ruled out. No run was made at a negative charge, since the search stops where PBEsol shows no level of the defect's own for more electrons, so such a state isn't ruled out.", "N₂ is taken as no richer than at 1000 K and 1 bar, and all else is at 0 K. With the Fermi level less than 1.06 eV above the valence-band top its energy is below zero, so it would form until it had pushed the Fermi level back.", "The size correction reaches 3.2 eV, so the energy at a charge of +3 and +2 is less sure. Each charge's spin was chosen in PBEsol, at a k-point that splits degenerate levels, so a higher one may be the true one. Only the nearest neighbours are listed, so longer bonds may be left out. HSE06 often makes so wide a gap too narrow, by a few tenths of an eV or, in the widest, by over 2 eV, so levels may lie further from one edge or both than is given, and one just inside the true gap may be missed. The edges' error also passes into the formation energies of charged states, and of those with a shallow or localised carrier.", "The remaining notes are on the crystal's structure and ground state.", "The crystal lies 24 meV per atom above another structure of this formula, a measured one (COD 9008860) in space group P6_3mc."]}, "run_times": {"this_property": ["Our DFT code, r²SCAN single point (2 atoms, 432 k-points): 3 s on 4 vCPUs (Intel Xeon).", "Our DFT code, HSE06 single point with band energies (2 atoms, 6×6×6 k-mesh, bands at 1 k-point): 2 s on 16 vCPUs (Intel Xeon).", "Our DFT code, r²SCAN single point with band energies (2 atoms, 10×10×10 k-mesh, bands at 4 k-points): 6 s on 4 vCPUs (Intel Xeon).", "Our DFT code, r²SCAN DFPT Γ-point phonons, permittivity and Born charges with their ground state (2 atoms, 432 k-points, further k-points of its own for the field's response): 6 s on 4 vCPUs (Intel Xeon).", "pydefect, finite-size charge corrections, 14 runs: 2 to 3 s each on 4 vCPUs, summing to 32 s.", "Its runs, timed or not, include those on the perfect crystal, and any on an element, but not those behind its hull of competing phases."]}}